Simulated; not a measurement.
{"formula": "Ta5W4Zn", "space_group": "P4/mmm", "property": "plasma frequency and Fermi velocity", "method": {"name": "r²SCAN", "program": "The DFT code and BoltzTraP2 26.3.1", "known_error": "In our tests on 28 metals, its plasma frequencies missed the measured ones by 13% in the median and were mostly too high, most of all in the magnets Fe and FeSn, at 1.7 and 2.6 times the measured."}, "notes": ["BoltzTraP2 interpolated the bands from 1965 irreducible k-points. The sums over the Fermi surface are at 300 K, without spin–orbit coupling. The plasma frequency is Drude's, unscreened. All electrons are taken to have one mean free path λ, which isn't calculated. Correlations that make electrons heavier are left out."], "values": {"plasma_frequency_eV": 4.96, "rms_fermi_velocity_1e5_m_per_s": 4.86, "resistivity_times_mean_free_path_1e-16_ohm_m2": 10.9, "lowest_plasma_frequency_eV": 2.78, "highest_plasma_frequency_eV": 5.75, "resistivity_times_mean_free_path_along_best_axis_1e-16_ohm_m2": 8.19, "resistivity_times_mean_free_path_along_worst_axis_1e-16_ohm_m2": 32.0}, "structure": {"cell": {"a": 3.25, "c": 15.749}, "sites": [["Ta", "1a", 0, 0, 0], ["Ta", "2g", 0, 0, 0.2039], ["Ta", "2g", 0, 0, 0.4029], ["W", "2h", 0.5, 0.5, 0.1015], ["W", "2h", 0.5, 0.5, 0.3066], ["Zn", "1d", 0.5, 0.5, 0.5]], "relaxed_in": "r²SCAN", "starting_structure": "a calculated one from the Alexandria database"}, "ground_state": {"method": "r²SCAN", "program": "dft", "energy_above_hull_meV_per_atom": 39, "magnetic_order": "none"}, "notes_on_the_results": {"notes": ["The plasma frequency is 5.75 eV in the ab plane and 2.78 along c, with a root mean square of 4.96. On their own k-mesh, these sums have 0.66 states per eV and atom at the Fermi level.", "The resistivity times λ is 8.19 × 10⁻¹⁶ Ω m² in the ab plane and 32.0 along c, with a harmonic mean of 10.9."]}, "run_times": {"this_property": ["r²SCAN single point with band energies (10 atoms, 288 k-points, bands at 56 k-points): 17 s on 4 vCPUs (AMD EPYC).", "r²SCAN single point with band energies, 9 runs (10 atoms, 288 k-points): from 8 s (bands at 128 k-points) to 28 s (bands at 982 k-points) on 16 vCPUs (AMD EPYC), summing to 2.6 min.", "BoltzTraP2, band interpolation and Boltzmann transport, 5 runs (10 atoms, 12 bands): from 5 s (56 irreducible k-points) to 32 s (1,965 irreducible k-points) on 4 vCPUs (AMD EPYC), summing to 60 s.", "Together these used 48 vCPU-minutes."]}}